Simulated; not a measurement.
{"formula": "Nb2O5", "space_group": "P2_1/m", "property": "orbital make-up of the electronic states", "method": {"name": "r²SCAN+rVV10, with Löwdin's projections of the states", "program": "our DFT code", "known_error": "In our tests on 61 crystals, our DFT code and VASP agreed within 0.05 eV on a centre and 1 point on a share nine times in ten, but another choice of orbitals often changes a share by 10 to 60% of itself, and typically moves a centre by 0.1 eV, or by 0.3 for an early metal's d and 0.7 for a metal's p."}, "notes": ["Our DFT code projects the states on free atoms' orbitals, made orthogonal by Löwdin's method, and our own script averages over energy, so counts and shares are approximate.", "A shell's centre is the mean energy of the middle 80% of its filled states, over all its element's atoms, and its marks are the means around their 10% and 90% points. Its count includes its share of the bonds, so a formally empty shell has one too.", "What a shell has below the lowest energy that is counted, as in the 2s bands of N, O and F, is left out, so its count can be short.", "Energies are from the valence-band top, and states are counted down to −12 eV. A shell may have gaps between its marks, so its centre is a mean and needn't be a level. Weight in a distant band can pull a mark far out, and the centre too.", "The shares of the highest filled and the lowest empty state are means over any states that are degenerate with them. Those within 0.3 eV can differ, since a flatter band nearby can outweigh that state.", "The rest of the states lies in shells that aren't named, such as most elements' outer s, or in no orbital, as between the atoms. Most metals' empty p shells aren't projected on, so their neighbours' counts and shares take in part of that weight.", "The remaining notes are on the crystal's structure and ground state.", "In a wide-gap oxide of Ti, V, Nb, Ta, Mo or W, the gap in r²SCAN+rVV10 is typically 0 to 15% below the measured edge of absorption, by our tests."], "caution": "The crystal's structure or ground state is in some doubt; see the notes after the results.", "values": {"filled_shells": {"Nb 4d": {"electrons_per_atom": 2.5, "centre_eV": -3.35, "lower_mark_eV": -5.0, "upper_mark_eV": -1.2}, "O 2p": {"electrons_per_atom": 4.8, "centre_eV": -2.18, "lower_mark_eV": -4.6, "upper_mark_eV": -0.4}}, "shares_within_0.3_eV_of_the_valence_band_top_percent": {"O 2p": 93, "Nb 4d": 5, "the rest": 2}, "shares_within_0.3_eV_of_the_conduction_band_bottom_percent": {"Nb 4d": 94, "O 2p": 5, "the rest": 1}, "shares_of_the_highest_filled_state_percent": {"O 2p": 91, "Nb 4d": 6, "the rest": 2}, "shares_of_the_lowest_empty_state_percent": {"Nb 4d": 98, "O 2p": 2}}, "structure": {"cell": {"a": 6.658, "b": 3.792, "c": 6.843, "beta": 90.36}, "sites": [["Nb", "2e", 0.1984, 0.25, 0.106], ["Nb", "2e", 0.734, 0.25, 0.3088], ["O", "2e", 0.0327, 0.25, 0.3223], ["O", "2e", 0.251, 0.25, 0.7914], ["O", "2e", 0.459, 0.25, 0.1729], ["O", "2e", 0.6712, 0.25, 0.5511], ["O", "2e", 0.8585, 0.25, 0.9682]], "relaxed_in": "r²SCAN+rVV10", "starting_structure": "a calculated one from the Materials Project"}, "ground_state": {"method": "r²SCAN+rVV10", "program": "our DFT code", "energy_above_hull_meV_per_atom": 68, "magnetic_order": "none"}, "notes_on_the_results": {"notes": ["The remaining notes are on the crystal's structure and ground state.", "The crystal's relaxation moved far from the starting structure.", "The crystal lies 68 meV per atom above another structure of this formula, a measured one (COD 1528678) in space group C2/c."]}, "run_times": {"this_property": ["Our DFT code, r²SCAN+rVV10 single point with density of states (14 atoms, 112 k-points, 1,080-point k-mesh for the density of states): 18 s on 16 vCPUs (AMD EPYC)."]}}